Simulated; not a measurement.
{"formula": "CsTlRuO4", "space_group": "I-4", "property": "relaxed structure and formation energy", "method": {"name": "r²SCAN+rVV10", "program": "our DFT code"}, "notes": ["The values with spin–orbit coupling rest on a further run, with no atom moved and the spins started along c. All the others leave it out. In our tests on six compounds, our DFT code and VASP differed by 0.01 eV per atom on average in the coupling's effect on the formation energy.", "The hull is built from a list of measured and predicted phases of these elements, in the same method. Most of those were relaxed by a learned potential and then loosely by DFT, which in a few left the potential's cell as it was.", "In our tests the cohesive energies of 22 transition metals missed by 0.4 eV per atom on average, and a compound carries its elements' errors in proportion.", "Without spin–orbit coupling, which lowers free atoms of Tl, Pb, Bi and Po, the cohesive energy is too high.", "The formation energy is relative to bcc Cs, hcp Tl, hcp Ru and O₂ molecules.", "Our list of phases has no other structure of this formula, so none was compared.", "Its gap is called direct or indirect in the zone of the magnetic cell, which is twice as large as the crystal's primitive cell and folds its bands.", "Without a U, the gap in r²SCAN+rVV10 of a compound with moments on an open d shell can be several times too narrow.", "With spin–orbit coupling a gap in r²SCAN+rVV10 is usually too narrow, so it needn't be nearer the real one than the gap without.", "The magnetic orders were compared without spin–orbit coupling, which is strong on Ru, and can change which is lowest.", "r²SCAN+rVV10 can choose the wrong magnetic order, or give one to a crystal that really has none."], "structure": {"cell": {"a": 6.739, "c": 8.527}, "sites": [["Cs", "2a", 0, 0, 0], ["Tl", "2b", 0, 0, 0.5], ["Ru", "2c", 0, 0.5, 0.25], ["O", "8g", 0.1299, 0.3241, 0.3655]], "relaxed_in": "r²SCAN+rVV10", "before_relaxation": {"source": "a calculated one from the Alexandria database", "space_group": "I-4", "cell": {"a": 6.75, "c": 9.226}, "sites": [["Cs", "2a", 0, 0, 0], ["Tl", "2b", 0, 0, 0.5], ["Ru", "2c", 0, 0.5, 0.25], ["O", "8g", 0.1309, 0.3224, 0.3598]]}}, "values": {"formation_energy_eV_per_atom": -1.1, "energy_above_hull_meV_per_atom": 177, "cohesive_energy_eV_per_atom": 4.13, "band_gap_eV": 1.15, "gap_is_direct": false, "least_direct_gap_eV": 1.19, "density_g_per_cm3": 4.31, "volume_Å3_per_atom": 27.66, "magnetic_order": "antiferromagnetic", "kind_of_order_is_decided_in_this_method": true, "net_moment_μB_per_formula_unit": 0.0, "formation_energy_with_spin_orbit_eV_per_atom": -1.076, "band_gap_with_spin_orbit_eV": 1.05, "dimensions_of_bonding": 3, "is_polar": false, "nearest_neighbours_Å": {"Ru–O": 1.77, "Tl–O": 2.62, "Cs–O": 2.99}, "neighbours": {"Cs": "8 O (4 at 2.99 and 4 at 3.90 Å) [4 more O at 4.55 Å]", "Tl": "4 O at 2.62 Å [TlO₄, with angles of 101 and 128°]", "Ru": "4 O at 1.77 Å [RuO₄ tetrahedron]", "O": "1 Ru at 1.77 Å, 1 Tl at 2.62 Å (Ru–O–Tl 130°) and 2 Cs at 2.99 and 3.90 Å"}, "shortest_distances_of_other_pairs_Å": {"Cs–Ru": 3.99, "Tl–Ru": 3.99}, "lowest_mixture_of_other_formulas": [{"formula": "Cs2RuO4", "space_group": "Pnma", "share_of_atoms": 0.5, "formation_energy_eV_per_atom": -1.533, "structure_is_from": "the Materials Project"}, {"formula": "Tl3Ru3O10", "space_group": "I4_1/amd", "share_of_atoms": 0.381, "formation_energy_eV_per_atom": -1.109, "structure_is_by_analogy": true}, {"formula": "Tl4O3", "space_group": "P2_1/m", "share_of_atoms": 0.083, "formation_energy_eV_per_atom": -0.764, "structure_is_from": "the Materials Project"}, {"formula": "Tl2O", "space_group": "R-3m", "share_of_atoms": 0.036, "formation_energy_eV_per_atom": -0.68, "structure_is_from": "the Materials Project"}], "energy_above_that_mixture_meV_per_atom": 177}, "notes_on_the_results": {"notes": ["DFT reaches this structure both by itself and after a learned potential has taken the relaxation's first steps. No distortion of lower symmetry was looked for, except any that an order of spins or orbitals brings, so the crystal may be unstable against one.", "Through its 4 O, Tl shares corners with 4 Ru. Through its 4 O, Ru shares corners with 4 Tl. That count leaves out Cs."], "on_the_method": {"known_error": "On compounds with a large volume per atom in our tests, it missed measured formation enthalpies by 0.06 eV per atom and volumes by 1.7% on average. Its competing phases and elements may have used any of our builds. Put on one zero, their energies agreed within 0.13 meV per atom in nine of ten, but about one magnetic run in fifty ended in another state."}}, "run_times": {"relaxation_and_ground_state": ["The learned potential PET-MAD, first guess at the structure, which DFT may not use (7 atoms): 13 s on 4 vCPUs (AMD EPYC).", "Our DFT code, r²SCAN+rVV10 single point, 10 runs: from 9 s (7 atoms, 4×4×4 k-mesh, light settings) to 70 s (7 atoms, 6×6×6 k-mesh, spin-polarised) on 4 vCPUs (Intel Xeon), summing to 5.3 min.", "Our DFT code, r²SCAN+rVV10 single point, 5 runs (14 atoms, spin-polarised): from 5 s (32 k-points, light settings) to 15 s (64 k-points, light settings) on 16 vCPUs, summing to 49 s.", "Our DFT code, r²SCAN+rVV10 relaxation, 5 runs (spin-polarised): from 5 s (7 atoms, 4×4×4 k-mesh, 2 steps) to 25 s (14 atoms, 36 k-points, 7 steps) on 16 vCPUs (Intel Xeon), summing to 60 s.", "Our DFT code, r²SCAN+rVV10 single point with band energies, 3 runs (14 atoms, spin-polarised): from 10 s (96 k-points, bands at 40 k-points) to 21 s (96 k-points, bands at 21 k-points) on 16 vCPUs, summing to 41 s.", "Our DFT code, r²SCAN+rVV10+SOC single point with band energies, 2 runs (14 atoms, 3×3×3 k-mesh): 19 s (bands at 10 k-points) and 23 s (with a search for the band edges over many further k-points) on 16 vCPUs (Intel Xeon).", "Together these used 73 vCPU-minutes."]}}